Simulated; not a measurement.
{"formula": "Pb2(CO3)Br2", "space_group": "P4/mbm", "property": "electronic permittivity and Born charges", "method": {"name": "HSE06 perturbation theory, with the ions held, on the structure from r²SCAN", "program": "dft", "known_error": "In our tests of HSE06 on 19 crystals without moments, the electronic permittivity was typically 2% from the measured one, and at worst 35% too low."}, "notes": ["The indices and the reflectance, at normal incidence, hold well below the gap and above the vibrations, and the polarisability is by Clausius and Mossotti's relation. A single permittivity is a mean over directions, and the single index and the reflectance follow from the mean electronic permittivity. The principal indices are listed lowest first, and the birefringence is their spread.", "Tensors have x along a and y in the plane of a and b, and a Born tensor is that of the atom at its site's listed position, with a row for each direction of the field. An element's sites are numbered in the structure's order.", "The structure's stability wasn't tested in HSE06.", "The values leave out spin–orbit coupling.", "The remaining notes are on the crystal's structure and ground state.", "The gap in r²SCAN is typically 20 to 30% too narrow, by our tests.", "With spin–orbit coupling a gap in r²SCAN is usually too narrow, so it needn't be nearer the real one than the gap without."], "caution": "Some of these results are doubtful; see the notes after them.", "values": {"electronic_permittivity": 4.67, "refractive_index": 2.16, "principal_refractive_indices": [2.133, 2.176, 2.176], "birefringence": 0.042, "reflectance_below_the_gap": 0.135, "electronic_polarisability_Å3_per_formula_unit": 21.1, "electronic_permittivity_tensor": [[4.73, 0, 0], [0, 4.73, 0], [0, 0, 4.55]], "born_charges_e": [{"site": "Pb", "mean": 3.78, "tensor": [[3.68, -0.27, 0.01], [-0.27, 3.68, 0.01], [0.01, 0.01, 3.98]]}, {"site": "C", "mean": 2.45, "tensor": [[1.47, 1.45, 0], [1.45, 1.47, 0], [0, 0, 4.4]]}, {"site": "O1", "mean": -2.04, "tensor": [[-1.4, -0.94, 0], [-0.94, -1.4, 0], [0, 0, -3.31]]}, {"site": "O2", "mean": -2.17, "tensor": [[-1.69, -0.28, -0.57], [-0.28, -1.69, -0.57], [-0.7, -0.7, -3.14]]}, {"site": "Br1", "mean": -1.82, "tensor": [[-2.49, 0.2, 0], [-0.2, -2.49, 0], [0, 0, -0.49]]}, {"site": "Br2", "mean": -1.8, "tensor": [[-1.56, -0.39, 0], [-0.39, -1.56, 0], [0, 0, -2.28]]}]}, "structure": {"cell": {"a": 8.369, "c": 9.151}, "sites": [["Pb", "8k", 0.162, 0.662, 0.2498], ["C", "4g", 0.3243, 0.8243, 0], ["O", "4g", 0.2139, 0.7139, 0], ["O", "8k", 0.3735, 0.8735, 0.1243], ["Br", "4e", 0, 0, 0.2314], ["Br", "4h", 0.3485, 0.8485, 0.5]], "relaxed_in": "r²SCAN", "starting_structure": "a measured one from the Crystallography Open Database"}, "ground_state": {"method": "r²SCAN", "program": "dft", "energy_above_hull_meV_per_atom": 0, "magnetic_order": "none"}, "notes_on_the_results": {"notes": ["Those differ slightly, which adds to the error of any difference between the runs, and can by itself fail a check.", "The field's first k-mesh was too coarse, so HSE06's response is from a finer one."]}, "run_times": {"this_property": ["HSE06 single point (32 atoms, 4 k-points): 12 s on 16 vCPUs (Intel Xeon).", "HSE06 DFPT permittivity and Born charges with their ground state (32 atoms, 4 k-points): 13 min on 16 vCPUs (Intel Xeon).", "r²SCAN DFPT permittivity and Born charges with their ground state (32 atoms, 4 k-points): 49 s on 16 vCPUs (Intel Xeon).", "r²SCAN DFPT permittivity and Born charges with their ground state (32 atoms, 3×3×3 k-mesh, further k-points of its own for the field's response): 27 s on 16 vCPUs (AMD EPYC).", "HSE06 DFPT permittivity and Born charges with their ground state (32 atoms, 3×3×3 k-mesh, further k-points of its own for the field's response): 3.1 min on 32 vCPUs (Intel Xeon).", "Together these used 5.6 vCPU-hours."]}}